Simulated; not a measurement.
{"series": "Core levels after a step on Si(100)-(2×1), with one OH and one H on each dimer, and every OH on the same side of the row: HfCl₄ loses one Cl after another, the first as it arrives from the gas", "what_changes": "the number of ligands already lost", "about": "These values are gathered from the members' own records, and the series may have further members that aren't given here. A pair of members is compared in the methods that have both. The methods disagree on it if two put it in opposite orders, each by more than any stated margin, and it's otherwise too close to tell if one is within that margin. Signs are counted likewise. A percentage is null where the mean size is within the margin. Agreement between methods doesn't show that they're right.", "quantities": [{"quantity": "Hf 4f7/2 binding energy from the clean face's vacuum level, in eV", "methods_and_checks": ["Plane-wave PAW DFT in VASP 6.6.1, as the difference of total energies with and without a core hole, corrected on a surface for the hole's periodic images. Each functional takes the same structure, which r²SCAN+rVV10 in our DFT code relaxed, mostly from a learned potential's proposal. Each element's binding energies are tied to one measured line, so the functionals' agreement on their size shows little, and it's their changes between members that test them. The runs have a frozen core, and on our test molecules r²SCAN's 2p shifts of Al, Si, P and S were on average 6 to 7% larger than all-electron PySCF's, by up to 0.6 eV, and some metals' were off by as large a share or more. A small shift whose initial- and final-state parts nearly cancel can be off by a larger one. A member with unlike atoms of an element gives the sort that its note names. Unless the quantity names an element, that atom can be of another element from one member to the next, as the one that binds comes first. Outside metals each face has its own zero, its vacuum level, so a change of binding energy between faces includes that of their potentials, and spectra wouldn't show it as it stands. Members can differ in their site and coverage, and their own records have the known errors."], "members": [{"member": "0", "note": "4f7/2 of Hf in Cl3Hf, bonded to 3 Cl, and to 2 O of the surface; its own record has a doubt; its sort is unchecked against measurements. Its energy was slow to settle, probably as electrons drifted into a level that the hole pulls down, so every functional's value may include some or all of that transfer.", "r²SCAN": 21.59, "HSE06": 21.62, "PBEsol": 21.2}, {"member": "1", "note": "4f7/2 of Hf in Cl2Hf, bonded to 2 Cl, and to 2 O of the surface; its own record has a doubt; its sort is unchecked against measurements. Its energy was slow to settle, probably as electrons drifted into a level that the hole pulls down, so every functional's value may include some or all of that transfer.", "r²SCAN": 21.52, "HSE06": 21.55, "PBEsol": 21.14}], "agreement": {"margin": 0.1, "all methods": {"on_each_member's_sign": {"agree": 2, "disagree": 0}, "on_each_pair's_order": {"agree": 0, "disagree": 0, "too_close_to_tell": 1}}, "HSE06 against r²SCAN": {"on_each_member's_sign": {"agree": 2, "disagree": 0}, "on_each_pair's_order": {"agree": 0, "disagree": 0, "too_close_to_tell": 1}, "mean_difference": 0.03, "mean_absolute_difference_as_percent_of_the_mean_size": 0.1, "mean_absolute_difference_in_changes_between_members_as_percent_of_their_mean_size": null}, "PBEsol against r²SCAN": {"on_each_member's_sign": {"agree": 2, "disagree": 0}, "on_each_pair's_order": {"agree": 0, "disagree": 0, "too_close_to_tell": 1}, "mean_difference": -0.385, "mean_absolute_difference_as_percent_of_the_mean_size": 1.8, "mean_absolute_difference_in_changes_between_members_as_percent_of_their_mean_size": null}}}, {"quantity": "Cl 2p3/2 binding energy from the clean face's vacuum level, in eV", "methods_and_checks": ["Plane-wave PAW DFT in VASP 6.6.1, as the difference of total energies with and without a core hole, corrected on a surface for the hole's periodic images. Each functional takes the same structure, which r²SCAN+rVV10 in our DFT code relaxed, mostly from a learned potential's proposal. Each element's binding energies are tied to one measured line, so the functionals' agreement on their size shows little, and it's their changes between members that test them. The runs have a frozen core, and on our test molecules r²SCAN's 2p shifts of Al, Si, P and S were on average 6 to 7% larger than all-electron PySCF's, by up to 0.6 eV, and some metals' were off by as large a share or more. A small shift whose initial- and final-state parts nearly cancel can be off by a larger one. A member with unlike atoms of an element gives the sort that its note names. Unless the quantity names an element, that atom can be of another element from one member to the next, as the one that binds comes first. Outside metals each face has its own zero, its vacuum level, so a change of binding energy between faces includes that of their potentials, and spectra wouldn't show it as it stands. Members can differ in their site and coverage, and their own records have the known errors."], "members": [{"member": "0", "note": "2p3/2 of Cl in Cl3Hf, bonded to Hf; its sort is unchecked against measurements", "r²SCAN": 203.59, "HSE06": 203.63, "PBEsol": 203.6}, {"member": "1", "note": "2p3/2 of Cl in Cl2Hf, bonded to Hf; its sort is unchecked against measurements", "r²SCAN": 204.02, "HSE06": 204.08, "PBEsol": 204.0}], "agreement": {"margin": 0.1, "all methods": {"on_each_member's_sign": {"agree": 2, "disagree": 0}, "on_each_pair's_order": {"agree": 1, "disagree": 0}}, "HSE06 against r²SCAN": {"on_each_member's_sign": {"agree": 2, "disagree": 0}, "on_each_pair's_order": {"agree": 1, "disagree": 0}, "mean_difference": 0.05, "mean_absolute_difference_as_percent_of_the_mean_size": 0.0, "mean_absolute_difference_in_changes_between_members_as_percent_of_their_mean_size": 4.7}, "PBEsol against r²SCAN": {"on_each_member's_sign": {"agree": 2, "disagree": 0}, "on_each_pair's_order": {"agree": 1, "disagree": 0}, "mean_difference": -0.005, "mean_absolute_difference_as_percent_of_the_mean_size": 0.0, "mean_absolute_difference_in_changes_between_members_as_percent_of_their_mean_size": 7.0}}}]}